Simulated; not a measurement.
{"step": "SiHF* → SiH* + F*", "face": "Ir(111)", "about": "Part of a network of reactions for the thermal atomic layer deposition of Ir on itself. The slab was cut from the crystal at rev-vdW-DF2's lattice (a = 3.859 Å), and is 11.1 Å thick, with its lowest 67% of atoms held. In rev-vdW-DF2's tests of this slab with Cl, CO and an adatom, a finer k-mesh than the energies' moved an energy of adsorption by up to 0.02 eV (1.0%), a wider cell (where the site was the same) by 0.05 eV (2.3%), and more held layers by 0.06 eV (2.9%), where the percentages are of those energies' mean size.", "method": "Plane-wave PAW DFT in our DFT code. rev-vdW-DF2 made the structures and vibrations, from starts that learned potentials proposed, and r²SCAN+rVV10, optB88-vdW and RPBE are single points on those structures. optB88-vdW is close kin to rev-vdW-DF2, so their agreement shows little, and RPBE has no dispersion, so it binds large fragments too weakly. A star marks what is adsorbed. Each fragment is alone in its cell on a clean face, where a film that grows is crowded and rough. Energies are electronic, with no zero-point energy unless they say so. The slab is Ir96, with its lowest 64 atoms held, in a cell of 1.03 nm² by 27.5 Å, with a dipole correction. Its k-mesh is 2×2 shifted for structures and 3×3 shifted for energies, which are extrapolated from a Gaussian smearing of 0.2 eV. Each energy had a search for lower electronic states. rev-vdW-DF2's also tested for a magnet, and the other methods have spin only where it found one. Wavenumbers are with the slab held still, so by the reduced mass the stretch of a bond to one of its atoms is too low, by up to about half where that atom is much the lighter. Reactants and products are each at their lowest found, and apart, from runs that aren't among those timed here. Atoms count as bonded within 1.22 times the sum of their covalent radii plus 0.1 Å, and hollows of different stacking aren't told apart.", "search": "The learned potential PET-MAD began 18 scans and 40 guesses with the bonds half made, and refined the lowest, which it also tried at 24 other places. Another learned potential climbed from 32 copies of the lowest tops. DFT tried 2 of the lowest paths, and a lower one may exist. Moves between sites and conformers are taken to be faster than the step. One calculator jumped between all these structures, which is the likely cause of any warning on its trajectory's energy.", "known_errors": ["Against 15 barriers of small molecules on Ru, Rh, Ir and NiAl, derived from measurements (three are those of functionals that match molecular beams, one of them RPBE), the mean absolute error was 0.41 eV (46% of the mean size) in rev-vdW-DF2, 0.50 (55%) in r²SCAN+rVV10, 0.35 (39%) in optB88-vdW and 0.16 (18%) in RPBE. On average rev-vdW-DF2 put the 7 from the gas 0.56 eV (77%) too low, the 5 splittings on the surface 0.29 eV (31%) too low and the 3 recombinations 0.28 eV (22%) too high. In rev-vdW-DF2, 29 differences between them of over 0.2 eV (0.87 on average) were 58% off, and 86% had the right sign. So rev-vdW-DF2 missed our pass mark (0.2 eV and 25%, with differences under 50% off and 85% right in sign). RPBE met it. Trends between faces are barely tested. No measured case had a halogen, a precursor or a large ligand, or was on Mo or a silicide.", "A random 162 steps were searched again on PET-MAD alone, about three times as hard and from another seed. In rev-vdW-DF2 its top was over 0.1 eV lower (about 14% of a typical barrier) in 24, and that much higher in 11. Only 10 of the lower ones were converged saddles that lead to the products, and those were at most 0.5 eV lower.", "As a test of the program alone, VASP made r²SCAN+rVV10 single points on the same structures for 1099 steps of smaller fragments without spin. Its barriers differed from our DFT code's by a mean 0.004 eV (0.6% of their mean size), and by at most 0.03."], "outcome": "The top is a saddle that was converged on DFT's forces, with a negative curvature along its mode. DFT relaxations from its two sides gave the structures before and after it. Those could stop at 0.05 eV/Å, so either may be a shelf and no true minimum.", "top_above_the_reactants_eV": {"rev-vdW-DF2": 1.14, "r²SCAN+rVV10": 1.15, "optB88-vdW": 1.18, "RPBE": 1.27, "range": "0.13 eV, 11% of their mean size (0.04 eV without RPBE)"}, "reaction_energy_eV": {"rev-vdW-DF2": 1.1, "r²SCAN+rVV10": 1.05, "optB88-vdW": 1.14, "RPBE": 1.18, "range": "0.13 eV, 12% of their mean size (0.09 eV without RPBE)", "signs": "agree"}, "rates": {"about": "By transition-state theory, at kT/h over the highest in free energy of the top and the two sides, with no tunnelling, diffusion or count of equivalent paths. Where two fragments meet, a constant is per site, and is to be multiplied by both coverages. The adsorbate's atoms vibrate harmonically on a rigid slab, with imaginary modes and those under 50 cm⁻¹ raised to that, which understates the entropy of what is loosely bound.", "°C": [200, 300, 400], "forward": {"rev-vdW-DF2_zero_point_change_to_the_top_eV": -0.04, "rev-vdW-DF2_prefactor_over_the_top_at_300_°C_per_s": "2.0e+12", "log10_rate_constant_per_s": {"rev-vdW-DF2": [0.5, 2.6, 4.1], "r²SCAN+rVV10": [0.5, 2.6, 4.0], "optB88-vdW": [0.1, 2.3, 3.8], "RPBE": [-0.8, 1.5, 3.1], "range": [1.3, 1.1, 1.0], "range_without_RPBE": [0.4, 0.3, 0.3]}}, "backward": {"rev-vdW-DF2_zero_point_change_to_the_top_eV": -0.01, "rev-vdW-DF2_prefactor_over_the_top_at_300_°C_per_s": "3.4e+12", "log10_rate_constant_per_s": {"rev-vdW-DF2": [12.2, 12.2, 12.3], "r²SCAN+rVV10": [11.6, 11.8, 11.9], "optB88-vdW": [12.2, 12.3, 12.3], "RPBE": [11.6, 11.8, 11.9], "range": [0.6, 0.5, 0.4], "range_without_RPBE": [0.6, 0.5, 0.4]}}}, "in_rev-vdW-DF2": {"apart": {"SiHF*": "Si to 2 Ir", "F*": "F to 1 Ir", "SiH*": "Si to 3 Ir"}, "along_the_path": {"before": {"eV_against_the_top_on_the_structures_mesh": -1.13, "parting_F1–Si2_Å": 1.62, "bonded": "Si to 2 Ir"}, "top": {"eV_against_the_top_on_the_structures_mesh": 0.0, "parting_F1–Si2_Å": 2.48, "bonded": "F to 1 Ir; Si to 3 Ir"}, "after": {"eV_against_the_top_on_the_structures_mesh": -0.07, "parting_F1–Si2_Å": 3.15, "bonded": "F to 1 Ir; Si to 3 Ir"}}, "at_the_top": {"bonds_to_the_slab_Å": {"F1–Ir(s)": [2.04], "Si2–Ir(s)": [2.31, 2.31, 2.51]}, "own_bonds_Å": {"Si2–H3": 1.49}, "bader_charge_e": 0.62, "bader_charges_e": {"F1": -0.63, "Si2": 1.83, "H3": -0.58}, "work_function_eV": {"clean": 5.75, "with_it": 5.71}, "d_band_centre_of_the_bonded_atoms_when_clean_eV": -2.13, "largest_move_of_a_slab_atom_Å": 0.11, "wavenumbers_cm-1": "166i 135 135 262 393 414 495 542 2153", "structure_Å": "F1 0.00 0.00 2.08; Si2 0.00 2.46 1.75; H3 0.00 2.57 3.24; Ir(s) -0.01 -0.39 0.08; Ir(s) -1.47 1.96 0.03; Ir(s) -0.01 4.36 0.10; Ir(s) 1.45 1.95 0.03"}}, "run_times": ["a search for a fragment's poses with the learned potential PET-MAD (99 atoms): 197 s on 16 vCPUs (AMD EPYC).", "a search for a step's saddles with the learned potential PET-MAD (99 atoms): 1,057 s on 16 vCPUs (Intel Xeon).", "rev-vdW-DF2 search for a saddle and its ends in our DFT code, with the learned potential PET-MAD choosing the steps (99 atoms): 641 s on 16 vCPUs (AMD EPYC).", "rev-vdW-DF2 relaxation of a slab in our DFT code (96 atoms): 58 s on 16 vCPUs (AMD EPYC).", "rev-vdW-DF2 single point on a slab in our DFT code, with a search for lower electronic states, 3 runs (96 to 99 atoms): 30 to 1,126 s each on 16 vCPUs (AMD EPYC, Intel Xeon).", "r²SCAN+rVV10 single point on a slab in our DFT code, with a search for lower electronic states, 2 runs (96 to 99 atoms): 206 to 489 s each on 16 vCPUs (AMD EPYC).", "optB88-vdW single point on a slab in our DFT code, with a search for lower electronic states, 2 runs (96 to 99 atoms): 52 to 93 s each on 16 vCPUs (AMD EPYC, Intel Xeon).", "RPBE single point on a slab in our DFT code, with a search for lower electronic states, 2 runs (96 to 99 atoms): 39 to 230 s each on 16 vCPUs (AMD EPYC, Intel Xeon).", "searches for saddles and their ends with a learned potential, and not DFT (99 atoms): 8 s on one shared H100.", "rev-vdW-DF2 force constants of an adsorbate by finite differences in our DFT code (99 atoms): 350 s on 16 vCPUs (AMD EPYC)."]}